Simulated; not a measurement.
{"formula": "Ba13Sn8Si6As22", "space_group": "I-42m", "property": "point defect", "of": {"defect": "Ba on Sn's site"}, "method": {"name": "r²SCAN+rVV10 supercell at one k-point, searched from several starting structures in PBEsol, corrected for its size, and set against HSE06's band edges", "program": "VASP 6.6.1, with our DFT code for the band edges and the permittivity, and pydefect 0.10.1 for the correction"}, "notes": ["Charges from +2 to −2 were calculated, in a supercell of 49 atoms whose images lie 12.3 Å apart. There, at one mean-value k-point, away from Γ, VASP relaxed 17 defect structures with PBEsol, and then, with r²SCAN+rVV10, the best at each charge that the defect held. A relaxation stops, often at its first step in the second functional, once it is predicted to gain under 4 meV more in the first or 8 meV in the second, and that gain is counted. One that runs out of steps may have up to 50 meV left. The size correction (after Kumagai and Oba) uses a static permittivity taken as 20 to 23 by axis. In our DFT code's perturbation theory with r²SCAN a polar vibration is too near zero in frequency to fix the permittivity, and that vibration is taken as real and very soft.", "An electron that might trap itself beside it wasn't sought. Only the nearest neighbours are listed, so longer bonds may be left out."], "caution": "Some of these results are doubtful; see the notes after them.", "values": {"host_band_gap_eV": 1.18, "stable_charges": [0], "transition_levels": [], "formation_energy_with_fermi_level_at_valence_band_top_eV": {"+2": 1.36, "0": 0.93}, "formation_energy_with_fermi_level_in_mid_gap_eV": 0.93, "growth_for_these_energies": {"favours_the_defect": "most", "chemical_potentials_from_elements_at_0_K_eV": {"Ba": -2.41, "Sn": -0.15}, "in_equilibrium_with": ["solid BaSiAs₂ from Alexandria", "solid Ba₃Sn₂As₄ from the Materials Project", "solid Ba₃Si₂As₄ from the Materials Project"]}, "opposite_growth": {"chemical_potentials_from_elements_at_0_K_eV": {"Ba": -2.88, "Sn": -0.03}, "in_equilibrium_with": ["solid BaSiAs₂ from Alexandria", "solid BaSn₂As₂ (structure by analogy)"], "adds_to_formation_energy_eV": 0.6}}, "structure": {"cell": {"a": 14.488, "c": 13.624}, "sites": [["Ba", "2a", 0, 0, 0], ["Ba", "8i", 0.1675, 0.1675, 0.326], ["Ba", "16j", 0.1255, 0.367, 0.5844], ["Sn", "16j", 0.0497, 0.2279, 0.8334], ["Si", "4d", 0, 0.5, 0.25], ["Si", "8i", 0.0846, 0.0846, 0.5994], ["As", "4e", 0, 0, 0.2844], ["As", "8g", 0.1868, 0, 0.5], ["As", "8i", 0.1695, 0.1695, 0.9738], ["As", "8i", 0.1791, 0.1791, 0.6981], ["As", "16j", 0.0922, 0.3982, 0.3444]], "relaxed_in": "r²SCAN+rVV10", "starting_structure": "a measured one from the Crystallography Open Database"}, "ground_state": {"method": "r²SCAN+rVV10", "program": "our DFT code", "energy_above_hull_meV_per_atom": 0, "magnetic_order": "none"}, "notes_on_the_results": {"notes": ["Aligned by the mean electrostatic potential, HSE06's valence-band top lies 0.15 eV below r²SCAN+rVV10's, and its conduction-band bottom 0.12 eV above r²SCAN+rVV10's, whose gap is 0.90 eV with the supercell's settings. These values leave out spin–orbit coupling, which narrows the ground state's gap by 0.02 eV. Unless it is said below, a deep level stays put while those edges move, so its depth changes by that edge's shift.", "The defect is neutral at every Fermi level, with no level in the gap. No positive state was found to be stable in the gap (though the crossing (+2/0) lies only 0.21 eV inside the valence band).", "At a charge of 0, it has 5 As at 3.15 to 3.55 Å, 1 Ba at 3.69 Å, 1 Sn at 3.76 Å and 1 Si at 3.83 Å, where Sn had 3 As at 2.72 Å, 1 Ba at 3.57 Å, 1 Sn at 3.65 Å and 1 Si at 3.84 Å, and lies 0.7 Å off the site.", "At a charge of +2 it or the atoms near it can rearrange, but the best such structure that was found misses being stable by 0.43 eV where it comes nearest: it has 6 As at 3.12 to 3.66 Å, 2 Ba at 3.53 to 3.60 Å and 1 Si at 3.59 Å, where Sn had 3 As at 2.72 Å and 1 Ba at 3.57 Å, and lies 1.3 Å off the site, and one As atom has moved 0.8 Å towards the defect's site, and two As have formed a bond of 2.56 Å.", "The supercell's shape and volume were held, and the strain around this Ba reaches its images, so the formation energies may be too high or too low.", "The remaining notes are on the crystal's structure and ground state.", "At its size, the gap in r²SCAN+rVV10 is typically 20 to 40% too narrow, by our tests, and can be under half the real one."], "on_the_method": {"known_error": "This sort of defect wasn't checked systematically, but donors' levels deeper than 0.1 eV were 0.4 eV from measured ones on average, and anion vacancies' 0.6 eV; formation energies were 0.5 eV off for Schottky and Frenkel pairs, nearly all in halides, and a like calculation of neutral oxygen vacancies was 0.8 eV off."}}, "run_times": {"this_property": ["Our DFT code, r²SCAN single point (49 atoms, 2×2×2 k-mesh): 42 s on 4 vCPUs (AMD EPYC).", "Our DFT code, r²SCAN single point (49 atoms, 3×3×3 k-mesh): 23 s on 16 vCPUs (AMD EPYC).", "Our DFT code, r²SCAN single point with band energies, 4 runs (49 atoms): from 41 s (3×3×3 k-mesh, bands at 4 k-points) to 87 s (2×2×2 k-mesh, bands at 30 k-points) on 16 vCPUs, summing to 4.3 min.", "Our DFT code, HSE06 single point with band energies (49 atoms, 4 k-points, bands at 1 k-point): 15 min on 32 vCPUs (Intel Xeon).", "Our DFT code, r²SCAN DFPT Γ-point phonons, permittivity and Born charges with their ground state (49 atoms, 3×3×3 k-mesh, further k-points of its own for the field's response): 40 min on 16 vCPUs (Intel Xeon).", "Our DFT code, r²SCAN DFPT Γ-point phonons with their ground state (49 atoms, 4×4×4 k-mesh): 44 min on 16 vCPUs (Intel Xeon).", "pydefect, finite-size charge corrections, 14 runs: 1 to 2 s each on 4 vCPUs (AMD EPYC), summing to 27 s.", "Its runs, timed or not, include those on the perfect crystal, and any on an element, but not those behind its hull of competing phases."]}}